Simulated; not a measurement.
{"formula": "PbCO3", "space_group": "Pnma", "property": "elastic stiffness", "method": {"name": "r²SCAN, from the stresses under strains of about 1% with the atoms relaxed, at 0 K", "program": "dft", "known_error": "In our tests of r²SCAN on semiconductors and insulators without moments, the bulk modulus was typically 6% from the measured one (167 crystals), and the shear modulus 4%, mostly too high (57)."}, "notes": ["The constants are the independent ones, in Voigt's notation, with x along a and y in the plane of a and b.", "The first three moduli are a polycrystal's, as Hill's means of Reuss's and Voigt's bounds, and they give the sound speeds and the Debye temperature. The hydrostatic bulk modulus is a single crystal's, in the limit of zero pressure. The minimum conductivity is Cahill's estimate of what vibrations alone would carry in the same solid fully disordered, at high temperature, and isn't the crystal's.", "An elastically stable crystal can still have unstable vibrations.", "The values leave out spin–orbit coupling.", "The remaining notes are on the crystal's structure and ground state.", "The gap in r²SCAN is typically 20 to 30% too narrow, by our tests.", "With spin–orbit coupling a gap in r²SCAN is usually too narrow, so it needn't be nearer the real one than the gap without."], "structure": {"cell": {"a": 6.094, "b": 5.189, "c": 8.529}, "sites": [["Pb", "4c", 0.2459, 0.25, 0.0831], ["C", "4c", 0.0886, 0.25, 0.7397], ["O", "4c", 0.097, 0.25, 0.5888], ["O", "8d", 0.0906, 0.0351, 0.8155]], "relaxed_in": "r²SCAN", "starting_structure": "a calculated one from the Materials Project"}, "values": {"bulk_modulus_GPa": 65.9, "shear_modulus_GPa": 22.9, "young_modulus_GPa": 61.5, "poisson_ratio": 0.34, "elastically_stable": true, "elastic_constants_GPa": {"C11": 67.4, "C12": 42.5, "C13": 51.1, "C22": 134, "C23": 70.5, "C33": 106, "C44": 24.2, "C55": 27.8, "C66": 19.1}, "density_g_per_cm3": 6.58, "hydrostatic_bulk_modulus_GPa": 61.2, "bulk_modulus_bounds_GPa": [61.2, 70.6], "shear_modulus_bounds_GPa": [22.0, 23.8], "universal_anisotropy_index": 0.56, "bulk_over_shear_modulus": 2.88, "young_moduli_along_x_y_z_GPa": [41.9, 85.5, 53.3], "linear_compressibilities_along_x_y_z_per_TPa": [11.6, 2.7, 2.07], "longitudinal_sound_speed_km_per_s": 3.83, "transverse_sound_speed_km_per_s": 1.86, "mean_sound_speed_km_per_s": 2.09, "debye_temperature_K": 262, "minimum_lattice_thermal_conductivity_W_per_m_K": 0.74}, "measured": ["The measured bulk modulus is 63 ± 3 GPa (quoted by Biedermann et al., High Pressure Research, 2017).", "Crystals usually soften as they warm, so a modulus that is measured at room temperature tends to lie below the true one at 0 K.", "Measured: density 6.6 g/cm³ (cerussite, specific gravity).", "Measured: density 6.6 g/cm³ (cerussite, 298 K).", "Measured: density 6.6 g/cm³ (cerussite, average for mineral)."], "ground_state": {"method": "r²SCAN", "program": "dft", "energy_above_hull_meV_per_atom": 0, "magnetic_order": "none"}, "notes_on_the_results": {"notes": ["The remaining notes are on the crystal's structure and ground state.", "The crystal's relaxation began in space group P2_1/c with 20 atoms in the primitive cell, and ended within 0.03 Å of the higher symmetry of space group Pnma."]}, "run_times": {"this_property": ["r²SCAN relaxation in a fixed cell for the elastic constants, 7 runs (20 atoms, 72 k-points): from 9 s (1 step) to 22 s (6 steps) on 16 vCPUs (AMD EPYC), summing to 1.7 min."]}}